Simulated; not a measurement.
{"formula": "KMgInP2", "space_group": "C2/m", "property": "band gap", "method": {"name": "HSE06, without phonons or spin–orbit coupling, but for the values that name the coupling", "program": "dft", "known_error": "In our tests on 150 semiconductors to which it gave 1 to 4 eV, HSE06 missed the measured gap by 0.3 eV on average, and was up to about 1 eV too narrow in ionic ones."}, "notes": ["Coordinates of k are in the reciprocal axes of the conventional cell."], "values": {"band_gap_eV": 1.82, "gap_type": "indirect, but nearly direct", "valence_top_at": "zone-boundary point k = (0, 0, 0.5)", "conduction_bottom_at": "Γ", "least_direct_gap_eV": 1.84, "least_direct_gap_at": "Γ", "band_gap_with_spin_orbit_eV": 1.82}, "structure": {"cell": {"a": 13.604, "b": 4.264, "c": 9.459, "beta": 98.44}, "sites": [["K", "4i", 0.1553, 0, 0.1572], ["Mg", "4i", 0.1824, 0, 0.5686], ["In", "4i", 0.45, 0, 0.309], ["P", "4i", 0.1246, 0, 0.8143], ["P", "4i", 0.3707, 0, 0.5667]], "relaxed_in": "r²SCAN+rVV10", "starting_structure": "a calculated one from the Alexandria database"}, "ground_state": {"method": "r²SCAN+rVV10", "program": "dft", "energy_above_hull_meV_per_atom": 37, "band_gap_eV": 1.44, "magnetic_order": "none"}, "notes_on_the_results": {"notes": ["Spin–orbit coupling doesn't change the gap in r²SCAN on this structure, and so is taken not to change HSE06's."]}, "run_times": {"this_property": ["HSE06 single point with band energies (10 atoms, 60 k-points, bands at 5 k-points): 39 s on 16 vCPUs (Intel Xeon).", "r²SCAN single point, 2 runs (10 atoms): 9 s (48 k-points) and 19 s (144 k-points) on 4 vCPUs (Intel Xeon).", "r²SCAN single point with band energies (10 atoms, 48 k-points, bands at 86 k-points): 11 s on 16 vCPUs (Intel Xeon).", "r²SCAN single point with band energies (10 atoms, 48 k-points, bands at 31 k-points): 14 s on 4 vCPUs (Intel Xeon).", "r²SCAN+SOC single point with band energies (10 atoms, 48 k-points, with a search for the band edges over many further k-points): 6 s on 16 vCPUs (AMD EPYC).", "Together these used 18 vCPU-minutes.", "Of these, the runs added for a study of the band edges with spin–orbit coupling (methods run: r²SCAN, r²SCAN+SOC) used 7.3 vCPU-minutes.", "A calculation may also rest on runs that weren't added for it."]}}